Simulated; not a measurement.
{"material": "NbGe₂ on N-terminated diamond(110)", "family": "contacts to diamond", "design": {"semiconductor": "diamond", "face": "(110)", "contact": "NbGe2", "termination": "N"}, "name": "NbGe₂ on N-terminated diamond(110)", "semiconductor": "diamond", "semiconductor_face": "(110)", "contact": "NbGe2", "contact_structure": "CrSi₂ type", "contact_space_group": "P6_222", "spin": "none, so any magnetic order is left out", "terminating_element": "N", "segregated_element": null, "method": "Periodic cells of alternating semiconductor and contact, each with two interfaces and its own orientation of the contact, which takes the strain. The learned potential PET-MAD chose each cell's endings and arrangement. Our DFT code then relaxed all but the semiconductor's middle in r²SCAN (PAW, 480 eV). A barrier joins r²SCAN's Fermi level to the bulk's HSE06 band edges through the electrostatic potential in that middle, with spin–orbit coupling in the valence edge. It and the interface energy are means of the cell's two interfaces. The interface energy is against the bulk semiconductor and the strained contact, whose strain energy is the learned potential's, at the chemical potentials given, which are in the middle of any range that is left free, and against the pure element for any added atoms. That with no reservoir has each cell at the potentials that favour it least, of those that the two crystals allow. A relaxation has settled once its forces are under 0.12 eV/Å and the next step promises under 0.03 eV, or once they are under 0.35 eV/Å and two steps have gained under 0.03 eV.", "check_against_measurements": {"summary": "This method failed its comparison with measurements on such contacts. Against published hole barriers of 38 contacts on bare or terminated diamond, it was 0.62 eV off (root mean square), and 0.31 eV too high on average. The difference between two contacts or terminations was 0.66 eV off, which ties with the 0.67 eV of predicting none. Compounds and interface energies are unchecked. That comparison came before terminated faces were made to keep their order, and a rerun of most of those cases was no better. The calculated gap is 5.30 eV, against a measured 5.47 (as quoted by Baumann and Nemanich, Journal of Applied Physics 83, 2072, 1998). So these values are this method's, and aren't known to be a real contact's.", "properties": {}}, "notes": ["with one cell, the barrier is that of the arrangement found, and another search could give a different one", "every interface is clean and at 0 K; the search lets the outer 3 to 4 Å of each crystal mix, which for a reactive metal can take up most or all of the contact, as that may be only 11 Å thick", "the search is short and can miss the lowest arrangement, and the barriers have no image lowering or band bending", "the k-mesh is shifted to leave out the zone's centre, so states at a band's very edge aren't sampled; a negative barrier means that the Fermi level lies in the band, and its size is rough", "VASP supplied the band edges' small steps from the k-mesh to the true extrema, and the spin–orbit shift", "each face has one terminating atom for each of its outer atoms, and the search favoured arrangements that keep that layer on it under the contact"], "electron_barrier_eV": 2.89, "hole_barrier_eV": 2.41, "hse06_band_gap_eV": 5.3, "interface_energy_J_per_m2": 5.54, "interface_energy_with_no_reservoir_J_per_m2": 5.76, "values_are": "means over the cells", "cells_without_a_result": 0, "barrier_standard_error_eV": 0.17, "barrier_standard_error_is": "from the 0.17 eV by which such a contact's cells usually scatter", "chemical_potentials_against_the_elements_eV": {"C": 0.0, "Nb": -0.49, "Ge": -0.25}, "cells": [{"contact_face": "(10-10)", "contact_strains_percent": [5.1, 1.1], "area_angstrom2": 35.9, "formula": "C112Ge18N16Nb11", "electron_barrier_eV": 2.89, "hole_barrier_eV": 2.41, "interface_energy_J_per_m2": 5.54, "k_mesh": [6, 4, 1], "largest_force_eV_per_angstrom": 0.336, "relaxation_settled": true, "thickest_mixed_layer_angstrom": 0.0, "contact_atoms": 29, "contact_atoms_over_3.6_angstrom_from_the_semiconductors": 25, "structure_from_the_learned_potential": {"lattice_angstrom": [[5.035, 0.0, 0.0], [0.0, 7.121, 0.0], [-2.527, -1.777, 34.801]], "species": ["Ge", "Ge", "Nb", "Ge", "Ge", "Ge", "Nb", "Nb", "N", "N", "N", "N", "N", "N", "N", "N", "C", "C", "C", "C", "C", "C", "C", "C", "C", "C", "C", "C", "C", "C", "C", "C", "C", "C", "C", "C", "C", "C", "C", "C", "C", "C", "C", "C", "C", "C", "C", "C", "C", "C", "C", "C", "C", "C", "C", "C", "C", "C", "C", "C", "C", "C", "C", "C", "C", "C", "C", "C", "C", "C", "C", "C", "C", "C", "C", "C", "C", "C", "C", "C", "C", "C", "C", "C", "C", "C", "C", "C", "C", "C", "C", "C", "C", "C", "C", "C", "C", "C", "C", "C", "C", "C", "C", "C", "C", "C", "C", "C", "C", "C", "C", "C", "C", "C", "C", "C", "C", "C", "C", "C", "C", "C", "C", "C", "C", "C", "C", "C", "N", "N", "N", "N", "N", "N", "N", "N", "Nb", "Nb", "Ge", "Ge", "Ge", "Nb", "Ge", "Ge", "Ge", "Nb", "Nb", "Ge", "Ge", "Ge", "Nb", "Ge", "Ge", "Ge", "Nb", "Nb", "Ge"], "cartesian_positions_angstrom": [[1.89, 6.401, -12.569], [4.401, 1.595, -12.569], [0.627, 3.997, -11.962], [1.959, 1.637, -11.128], [4.335, 6.358, -11.127], [3.143, 3.999, -10.669], [1.743, 6.155, -9.758], [4.554, 1.847, -9.763], [0.481, 6.923, -8.214], [0.764, 1.103, -8.203], [1.55, 4.68, -8.185], [4.732, 3.332, -8.19], [2.874, 6.991, -8.134], [3.412, 1.043, -8.135], [3.807, 4.354, -8.094], [2.479, 3.655, -8.099], [0.14, 6.204, -6.962], [1.111, 1.823, -6.957], [3.887, 5.293, -6.915], [2.406, 2.726, -6.909], [1.391, 5.35, -6.902], [4.899, 2.678, -6.901], [2.666, 6.235, -6.878], [3.631, 1.79, -6.879], [1.242, 0.891, -5.705], [0.012, 7.123, -5.697], [1.278, 4.445, -5.664], [3.748, 0.888, -5.661], [2.536, -0.001, -5.651], [5.017, 3.566, -5.656], [3.796, 4.447, -5.645], [2.497, 3.564, -5.636], [1.256, 1.773, -4.418], [-0.002, 6.23, -4.414], [3.777, 5.341, -4.4], [1.253, 5.341, -4.408], [0.002, 2.664, -4.404], [2.513, 2.662, -4.398], [2.513, 6.224, -4.395], [3.777, 1.777, -4.4], [0.0, 0.0, -3.147], [3.777, 4.451, -3.147], [0.0, 3.561, -3.147], [3.777, 0.89, -3.147], [2.518, 0.0, -3.147], [1.259, 4.451, -3.147], [2.518, 3.561, -3.147], [1.259, 0.89, -3.147], [1.259, 1.78, -1.888], [0.0, 6.231, -1.888], [1.259, 5.341, -1.888], [0.0, 2.67, -1.888], [3.777, 1.78, -1.888], [2.518, 6.231, -1.888], [3.777, 5.341, -1.888], [2.518, 2.67, -1.888], [2.518, 3.561, -0.629], [1.259, 0.89, -0.629], [2.518, 0.0, -0.629], [1.259, 4.451, -0.629], [0.0, 3.561, -0.629], [3.777, 0.89, -0.629], [0.0, 0.0, -0.629], [3.777, 4.451, -0.629], [3.777, 5.341, 0.629], [2.518, 2.67, 0.629], [3.777, 1.78, 0.629], [2.518, 6.231, 0.629], [1.259, 5.341, 0.629], [0.0, 2.67, 0.629], [1.259, 1.78, 0.629], [0.0, 6.231, 0.629], [0.0, 0.0, 1.888], [3.777, 4.451, 1.888], [0.0, 3.561, 1.888], [3.777, 0.89, 1.888], [2.518, 0.0, 1.888], [1.259, 4.451, 1.888], [2.518, 3.561, 1.888], [1.259, 0.89, 1.888], [1.259, 1.78, 3.147], [0.0, 6.231, 3.147], [1.259, 5.341, 3.147], [0.0, 2.67, 3.147], [3.777, 1.78, 3.147], [2.518, 6.231, 3.147], [3.777, 5.341, 3.147], [2.518, 2.67, 3.147], [5.035, 3.559, 4.404], [1.258, 4.449, 4.402], [3.774, 0.887, 4.404], [5.035, 0.0, 4.402], [2.516, -0.001, 4.408], [3.777, 4.447, 4.404], [1.259, 0.89, 4.403], [2.517, 3.562, 4.406], [5.031, 2.669, 5.661], [1.26, 5.339, 5.661], [1.261, 1.784, 5.658], [3.771, 1.779, 5.661], [-0.003, 6.228, 5.66], [2.519, 2.673, 5.664], [2.518, 6.229, 5.671], [3.774, 5.338, 5.668], [1.256, 0.891, 6.915], [1.259, 4.453, 6.918], [5.031, 3.568, 6.914], [2.519, 3.569, 6.921], [5.034, -0.001, 6.913], [3.774, 0.885, 6.92], [3.774, 4.458, 6.939], [2.514, 7.123, 6.932], [1.28, 1.783, 8.16], [5.015, 2.666, 8.152], [2.499, 2.668, 8.174], [1.234, 5.348, 8.174], [0.018, 6.231, 8.17], [3.794, 1.783, 8.176], [3.758, 5.343, 8.224], [2.532, 6.237, 8.216], [1.108, 4.453, 9.396], [0.146, -0.002, 9.396], [2.381, 3.566, 9.415], [3.91, 0.89, 9.419], [4.922, 3.505, 9.427], [1.368, 0.943, 9.435], [3.632, 4.418, 9.479], [2.662, 0.033, 9.479], [1.297, 1.882, 10.616], [4.996, 2.578, 10.62], [0.89, 5.202, 10.657], [0.359, 6.373, 10.654], [2.222, 2.902, 10.701], [4.063, 1.562, 10.703], [3.285, 5.131, 10.73], [3.009, 6.433, 10.726], [2.033, 4.374, 12.285], [4.255, 0.079, 12.282], [0.626, 2.226, 13.18], [1.812, 6.987, 13.648], [4.466, 4.585, 13.648], [3.139, 2.229, 14.482], [1.877, 4.628, 15.089], [4.405, 6.946, 15.089], [0.62, 2.224, 15.815], [1.875, 6.97, 16.542], [4.402, 4.607, 16.545], [3.142, 2.222, 17.269], [4.37, 6.966, 17.967], [1.91, 4.6, 17.967], [0.617, 2.227, 18.662], [1.913, 6.964, 19.352], [4.367, 4.605, 19.353], [3.136, 2.223, 20.053], [4.403, 6.967, 20.779], [1.871, 4.604, 20.782], [0.62, 2.222, 21.503]]}, "structure_relaxed_in_r2scan": {"lattice_angstrom": [[5.035, 0.0, 0.0], [0.0, 7.121, 0.0], [-2.518, -1.775, 34.846]], "species": ["Ge", "Ge", "Nb", "Ge", "Ge", "Ge", "Nb", "Nb", "N", "N", "N", "N", "N", "N", "N", "N", "C", "C", "C", "C", "C", "C", "C", "C", "C", "C", "C", "C", "C", "C", "C", "C", "C", "C", "C", "C", "C", "C", "C", "C", "C", "C", "C", "C", "C", "C", "C", "C", "C", "C", "C", "C", "C", "C", "C", "C", "C", "C", "C", "C", "C", "C", "C", "C", "C", "C", "C", "C", "C", "C", "C", "C", "C", "C", "C", "C", "C", "C", "C", "C", "C", "C", "C", "C", "C", "C", "C", "C", "C", "C", "C", "C", "C", "C", "C", "C", "C", "C", "C", "C", "C", "C", "C", "C", "C", "C", "C", "C", "C", "C", "C", "C", "C", "C", "C", "C", "C", "C", "C", "C", "C", "C", "C", "C", "C", "C", "C", "C", "N", "N", "N", "N", "N", "N", "N", "N", "Nb", "Nb", "Ge", "Ge", "Ge", "Nb", "Ge", "Ge", "Ge", "Nb", "Nb", "Ge", "Ge", "Ge", "Nb", "Ge", "Ge", "Ge", "Nb", "Nb", "Ge"], "cartesian_positions_angstrom": [[1.902, 6.415, -12.614], [4.38, 1.586, -12.61], [0.622, 3.999, -11.988], [1.964, 1.69, -11.117], [4.319, 6.311, -11.115], [3.138, 4.0, -10.683], [1.684, 6.126, -9.795], [4.601, 1.881, -9.786], [0.507, 6.917, -8.198], [0.749, 1.107, -8.192], [1.558, 4.692, -8.197], [4.734, 3.322, -8.19], [2.91, 6.957, -8.15], [3.369, 1.055, -8.144], [3.808, 4.352, -8.096], [2.491, 3.666, -8.101], [0.162, 6.208, -6.957], [1.095, 1.816, -6.954], [3.896, 5.279, -6.91], [2.396, 2.736, -6.908], [1.404, 5.349, -6.904], [4.887, 2.665, -6.896], [2.676, 6.229, -6.888], [3.617, 1.786, -6.887], [1.246, 0.89, -5.696], [0.019, 7.121, -5.693], [1.275, 4.452, -5.658], [3.751, 0.893, -5.656], [2.551, 0.002, -5.657], [5.012, 3.57, -5.659], [3.794, 4.452, -5.632], [2.492, 3.57, -5.634], [1.253, 1.782, -4.416], [0.004, 6.232, -4.414], [3.779, 5.344, -4.395], [1.26, 5.343, -4.402], [0.002, 2.678, -4.407], [2.517, 2.669, -4.4], [2.516, 6.231, -4.403], [3.783, 1.786, -4.4], [0.0, 0.0, -3.147], [3.777, 4.451, -3.147], [0.0, 3.561, -3.147], [3.777, 0.89, -3.147], [2.518, 0.0, -3.147], [1.259, 4.451, -3.147], [2.518, 3.561, -3.147], [1.259, 0.89, -3.147], [1.259, 1.78, -1.888], [0.0, 6.231, -1.888], [1.259, 5.341, -1.888], [0.0, 2.67, -1.888], [3.777, 1.78, -1.888], [2.518, 6.231, -1.888], [3.777, 5.341, -1.888], [2.518, 2.67, -1.888], [2.518, 3.561, -0.629], [1.259, 0.89, -0.629], [2.518, 0.0, -0.629], [1.259, 4.451, -0.629], [0.0, 3.561, -0.629], [3.777, 0.89, -0.629], [0.0, 0.0, -0.629], [3.777, 4.451, -0.629], [3.777, 5.341, 0.629], [2.518, 2.67, 0.629], [3.777, 1.78, 0.629], [2.518, 6.231, 0.629], [1.259, 5.341, 0.629], [0.0, 2.67, 0.629], [1.259, 1.78, 0.629], [0.0, 6.231, 0.629], [0.0, 0.0, 1.888], [3.777, 4.451, 1.888], [0.0, 3.561, 1.888], [3.777, 0.89, 1.888], [2.518, 0.0, 1.888], [1.259, 4.451, 1.888], [2.518, 3.561, 1.888], [1.259, 0.89, 1.888], [1.259, 1.78, 3.147], [0.0, 6.231, 3.147], [1.259, 5.341, 3.147], [0.0, 2.67, 3.147], [3.777, 1.78, 3.147], [2.518, 6.231, 3.147], [3.777, 5.341, 3.147], [2.518, 2.67, 3.147], [5.036, 3.559, 4.404], [1.259, 4.453, 4.406], [3.777, 0.888, 4.402], [5.036, -0.001, 4.406], [2.515, 0.002, 4.409], [3.775, 4.448, 4.406], [1.256, 0.894, 4.405], [2.516, 3.559, 4.404], [5.038, 2.672, 5.659], [1.256, 5.34, 5.665], [1.256, 1.774, 5.664], [3.778, 1.776, 5.664], [0.002, 6.233, 5.664], [2.515, 2.669, 5.665], [2.516, 6.226, 5.672], [3.782, 5.342, 5.669], [1.258, 0.887, 6.916], [1.26, 4.455, 6.92], [5.04, 3.56, 6.911], [2.52, 3.566, 6.924], [5.035, -0.003, 6.918], [3.778, 0.888, 6.926], [3.782, 4.453, 6.937], [2.519, 7.118, 6.942], [1.279, 1.784, 8.151], [5.014, 2.67, 8.152], [2.496, 2.667, 8.175], [1.23, 5.342, 8.176], [0.03, 6.232, 8.178], [3.797, 1.787, 8.177], [3.762, 5.342, 8.217], [2.535, 6.227, 8.221], [1.098, 4.453, 9.405], [0.161, 0.0, 9.407], [2.368, 3.568, 9.421], [3.928, 0.887, 9.422], [4.919, 3.498, 9.427], [1.382, 0.949, 9.42], [3.617, 4.415, 9.473], [2.684, 0.032, 9.475], [1.294, 1.876, 10.607], [5.009, 2.56, 10.606], [0.865, 5.18, 10.665], [0.395, 6.394, 10.668], [2.213, 2.912, 10.714], [4.076, 1.537, 10.719], [3.26, 5.129, 10.707], [3.03, 6.442, 10.71], [2.086, 4.345, 12.31], [4.204, 0.101, 12.31], [0.625, 2.224, 13.196], [1.804, 7.035, 13.63], [4.487, 4.536, 13.63], [3.143, 2.227, 14.5], [1.864, 4.64, 15.127], [4.422, 6.932, 15.126], [0.626, 2.226, 15.822], [1.874, 6.985, 16.538], [4.411, 4.587, 16.538], [3.142, 2.226, 17.295], [4.372, 6.968, 17.978], [1.913, 4.604, 17.978], [0.624, 2.226, 18.679], [1.912, 6.968, 19.381], [4.371, 4.604, 19.381], [3.142, 2.226, 20.063], [4.409, 6.986, 20.821], [1.873, 4.588, 20.821], [0.624, 2.226, 21.536]]}}], "notes_on_the_results": {"notes": ["the search could add or remove atoms at the chemical potentials given, as if from a reservoir, and the interface energy includes what that gained; had the two crystals been their only source, with pure elements left over, the same cells would give 5.76 J/m², or less if those elements reacted in turn"]}, "run_times": ["structure search with the learned potential PET-MAD (157 atoms): 709 s on 16 vCPUs (Intel Xeon).", "r²SCAN relaxation in our DFT code (157 atoms): 337 s on 16 vCPUs (Intel Xeon).", "r²SCAN single point in our DFT code (157 atoms): 671 s on 16 vCPUs (Intel Xeon)."]}